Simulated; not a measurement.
{"formula": "Na3SnSiO4(BO3)", "space_group": "P2_1/m", "property": "Bader charges", "method": {"name": "r²SCAN, with Bader's analysis of the density", "program": "our DFT code", "known_error": "In our tests on over 100 crystals, our DFT code's and VASP's mean charges of an element differed by 0.01 e in the median, and by about 0.3 e at most, in perchlorates, where our DFT code's match a calculation with all the electrons."}, "notes": ["Sites are numbered by element in the order of the structure's list, and are given only where an element's atoms differ by 0.05 e or more.", "A Bader charge is not an oxidation state: in a salt it's usually smaller, and in an alloy it also counts how the atoms share the space.", "Our own script averages the atoms' charges, and gives any maximum of the density on a bond between two like atoms of a non-metal or metalloid to those atoms.", "The values leave out spin–orbit coupling.", "The remaining notes are on the crystal's structure and ground state.", "The gap in r²SCAN is typically 20 to 30% too narrow, by our tests."], "structure": {"cell": {"a": 5.281, "b": 6.677, "c": 8.987, "beta": 91.56}, "sites": [["Na", "2e", 0.2337, 0.25, 0.0803], ["Na", "4f", 0.2538, 0.5065, 0.7509], ["Sn", "2e", 0.7831, 0.25, 0.6603], ["Si", "2e", 0.2837, 0.25, 0.4243], ["B", "2e", 0.7214, 0.25, 0.9394], ["O", "2e", 0.1394, 0.25, 0.5811], ["O", "2e", 0.5239, 0.25, 0.8298], ["O", "2e", 0.591, 0.25, 0.4613], ["O", "2e", 0.6814, 0.25, 0.0851], ["O", "2e", 0.9599, 0.25, 0.8746], ["O", "4f", 0.2087, 0.0579, 0.3211]], "relaxed_in": "r²SCAN", "starting_structure": "a calculated one from the Materials Project"}, "values": {"mean_charges_e": {"Na": 0.89, "Sn": 2.62, "Si": 3.32, "B": 2.39, "O": -1.57}, "charges_of_unlike_sites_e": {"O1": -1.57, "O2": -1.53, "O3": -1.55, "O4": -1.65, "O5": -1.56, "O6": -1.57}, "mean_basin_volumes_Å3": {"Na": 8.7, "Sn": 10.0, "Si": 2.8, "B": 1.8, "O": 16.8}}, "ground_state": {"method": "r²SCAN", "program": "our DFT code", "energy_above_hull_meV_per_atom": 0, "magnetic_order": "none"}, "run_times": {"this_property": ["Our DFT code, r²SCAN single point with Bader charges (26 atoms, 120 k-points): 22 s on 16 vCPUs (Intel Xeon)."]}}